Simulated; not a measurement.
{"formula": "ScSbSe3", "space_group": "P2_1/m", "property": "point defect", "of": {"defect": "Se on Sb's site"}, "method": {"name": "HSE06 supercell at one k-point, with the atoms held where r²SCAN+rVV10 left them after a search in PBEsol, and corrected for its size", "program": "VASP 6.6.1, with our DFT code for the band gap and the permittivities, and pydefect 0.10.1 for the correction", "known_error": "This sort of defect wasn't checked systematically, but donors' levels deeper than 0.1 eV were 0.3 eV from measured ones on average, and anion vacancies' 0.5 eV."}, "notes": ["Charges from +1 to −3 were calculated, in a supercell of 50 atoms whose images lie 10.5 Å apart. There, at one mean-value k-point, away from Γ, VASP relaxed 22 defect structures with PBEsol, and then, with r²SCAN+rVV10, the best at each charge that the defect held. A relaxation stops, often at its first step in the second functional, once it is predicted to gain under 4 meV more in the first or 8 meV in the second, and that gain is counted. One that runs out of steps may have up to 50 meV left. The size correction (after Kumagai and Oba) uses a static permittivity of 8 to 26 by axis.", "Only the nearest neighbours are listed, so longer bonds may be left out.", "The remaining notes are on the crystal's structure and ground state.", "Without spin–orbit coupling, a narrow gap in r²SCAN+rVV10 of a compound of Sb, Te, Hg or Tl can be too wide as well as too narrow."], "caution": "Some of these results are doubtful; see the notes after them.", "structure": {"cell": {"a": 7.007, "b": 3.888, "c": 9.657, "beta": 89.94}, "sites": [["Sc", "2e", 0.0688, 0.25, 0.326], ["Sb", "2e", 0.4195, 0.25, 0.7017], ["Se", "2e", 0.0876, 0.25, 0.8323], ["Se", "2e", 0.397, 0.25, 0.1587], ["Se", "2e", 0.7772, 0.25, 0.5095]], "relaxed_in": "r²SCAN+rVV10", "starting_structure": "a calculated one from the Alexandria database"}, "values": {"host_band_gap_eV": 1.13, "stable_charges": [1, -1, -3], "further_charges_may_be_stable": true, "transition_levels": [{"charges": "+1/-1", "above_valence_band_eV": 0.04, "below_conduction_band_eV": 1.09}, {"charges": "-1/-3", "above_valence_band_eV": 0.25, "below_conduction_band_eV": 0.88}]}, "ground_state": {"method": "r²SCAN+rVV10", "program": "our DFT code", "energy_above_hull_meV_per_atom": 27, "magnetic_order": "none"}, "notes_on_the_results": {"notes": ["VASP then ran HSE06 on five of the defect's structures and on the perfect cell, with the atoms held. Those are the states that were stable in r²SCAN or might become so, and the hybrid hasn't tested any other charge. The valence-band top is the perfect cell's highest level, moved by r²SCAN's step from its k-point to the true top, and the gap of 1.1 eV is HSE06's by our DFT code. These values leave out spin–orbit coupling, which narrows the ground state's gap by 0.04 eV.", "As the Fermi level rises through the gap, the defect's charge goes from +1 to −1, then −3. (+1/−1) lies 0.04 eV above the valence-band top and 1.09 eV below the conduction-band bottom. It takes more than one electron at once, but there the charge 0 lies 0.01 eV higher by a hydrogen-like estimate, so near that a negative U isn't shown. (−1/−3) lies 0.25 eV above the valence-band top and 0.88 eV below the conduction-band bottom. It takes more than one electron at once (negative U), and there the charge −2 lies 0.25 eV higher.", "Counting from the valence-band top, the study from r²SCAN+rVV10's energies, in the same gap, has (0/−1) shallow, about 0.028 eV from the valence-band top by a hydrogen-like model; (−1/−3) at 0.19 eV.", "At a charge of +1, it has 6 Se at 2.40 to 3.21 Å, where Sb had 6 Se at 2.64 to 3.14 Å. At a charge of −1, it has 3 Se at 2.58 Å, where Sb had 6 Se at 2.64 to 3.14 Å (of which 3 Se are now 3.76 to 3.83 Å away), and lies 1.0 Å off the site. At a charge of −3, it has 1 Se at 2.33 Å and 2 Sc at 2.70 to 2.73 Å, where Sb had 6 Se at 2.64 to 3.14 Å (of which 5 Se are now 3.39 to 4.57 Å away), and lies 1.5 Å off the site, and one Se atom has moved 1.2 Å away from the defect's site.", "A charge of 0 came out stable in r²SCAN, and here its energy is only an estimate, so the level that skips it may be false.", "The level (+1/−1) lies so near the valence-band top that the charge +1 may not be stable."]}, "run_times": {"this_property": ["Our DFT code, r²SCAN single point, 2 runs (10 atoms): 7 s (36 k-points) and 13 s (144 k-points) on 4 vCPUs (AMD EPYC).", "Our DFT code, r²SCAN single point with band energies (10 atoms, 96 k-points, bands at 139 k-points): 12 s on 16 vCPUs (AMD EPYC).", "Our DFT code, r²SCAN single point with band energies, 2 runs (10 atoms): 13 s (72 k-points, bands at 4 k-points) and 18 s (96 k-points, bands at 40 k-points) on 4 vCPUs (AMD EPYC).", "Our DFT code, HSE06 single point with band energies (10 atoms, 72 k-points, bands at 2 k-points): 2.9 min on 16 vCPUs (AMD EPYC).", "Our DFT code, r²SCAN DFPT Γ-point phonons, permittivity and Born charges with their ground state (10 atoms, 96 k-points, further k-points of its own for the field's response): 82 s on 16 vCPUs (AMD EPYC).", "pydefect, finite-size charge corrections, 28 runs: 2 to 4 s each on 4 vCPUs, summing to 66 s.", "Its runs, timed or not, include those on the perfect crystal, and the semilocal search for the defect's structures."]}}